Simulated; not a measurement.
{"title": "HF replacing OH on (*O)₃Si(OH), with a neighbouring group of the surface as the proton's relay, on α-cristobalite SiO₂(101) with 4.9 single silanols per nm²", "sort": "exchange of an end group", "process": "chemical etching, by neutral molecules or atoms in a vacuum, with no ions, light or solvent", "equation": "(*O)₃Si(OH) + HF(g) → (*O)₃SiF + H₂O(g)", "notation": "A star marks an atom that is bound to the rest of the solid, a dot a dangling bond, and (g) one molecule or atom in the gas.", "surface": "α-cristobalite SiO₂(101) with 4.9 single silanols per nm².", "molecules": ["HF, hydrogen fluoride"], "series": [{"series": "A molecule breaks one of a surface atom's bonds (the etchant: HF; the surface: α-cristobalite SiO₂(101) with 4.9 single silanols per nm²; the site: 1; the bond: to OH; the atom's end groups: (OH); the atom's bonds to the solid: 3)", "what_changes": "the proton's relay", "here": "a group of the surface"}, {"series": "A molecule breaks one of a surface atom's bonds (the etchant: HF; the proton's relay: a group of the surface; the atom's end groups: (OH); the atom's bonds to the solid: 3; the kind of bond: an end group's)", "what_changes": "the surface and its site", "here": "α-cristobalite SiO₂(101) with 4.9 single silanols per nm²; site 1; (*O)₃Si(OH); bond to OH"}], "method": {"slab": "The slab was cut from the bulk crystal, with two sheets of tetrahedra. Its lowest layers are held at the bulk's places, and their cut bonds are capped with H. Its top was annealed with the learned potential PET-MAD-S 1.6, and r²SCAN+rVV10 then chose among several forms. For this record DFT relaxed all but the 40 held atoms of the slab's 112 (Si₃₂H₁₆O₆₄), in a periodic cell of 12.86 by 12.86 Å at 99° (1.63 nm²) that is 22.5 Å high.", "dft": "Plane-wave PAW DFT, with a cutoff of 570 eV (around which the plane waves fade out), the Γ point alone, Gaussian smearing of 0.01 eV and a dipole correction. Each gas is one molecule in a box, at the same cutoff. Structures were converged on r²SCAN+rVV10's own forces, to 0.03 eV/Å unless a doubt says otherwise, by our optimiser, in which a learned potential only chooses the next point. Each energy is then a single point with a search for lower electronic states, magnetic ones included. The values in HSE06-D3(BJ), rev-vdW-DF2, RPBE and ωB97M-V are such single points on r²SCAN+rVV10's structures, and not those methods' own minima or saddles. RPBE has no dispersion term, so can put a state that dispersion binds, as it does a large adsorbed molecule, far too high.", "search": "Paths were searched with the potential PET-MAD (PET-MAD-S 1.6, learned from r²SCAN without spin), with D3(BJ) added. From 2 choices of reacting atoms it relaxed 152 poses with the bonds half made, tried to climb from 2 of them to saddles, and drove the bonds from 16 other starts, and found 5 paths, repeats included. 3 of the lowest paths were then tried in DFT. The record gives one that runs downhill from the gas if there is one, and otherwise the lowest, preferring those without side reactions. Each saddle has a negative curvature in DFT, and was followed down on both sides. A lower path, or another reaction altogether, may exist. Any barrier between the gas and the path's start wasn't searched for in DFT. Beside those counts, a second search from 25 new starts, with another learned potential, offered DFT one further path. The lowest product was also sought by a second search, from new starts. Paths were only sought at the bonds that have a relay nearby, but products at any of the site's like bonds.", "clusters": "A value “on a cluster” is the slab's in ωB97M-V, plus the named method's less ωB97M-V's on H9FO5Si2, which is cut from each structure around the reacting atoms, with H on its 6 cut bonds. A gas is its own cluster. Those runs are the DFT code's, all-electron and scalar-relativistic, with the functionals in x2c-TZVPPall with added diffuse functions, and with no counterpoise correction. CCSD(T) is on restricted Hartree–Fock orbitals, with a frozen core and frozen natural orbitals, in x2c-TZVPPall, and MP2 adds the step to x2c-QZVPPall with diffuse functions, without extrapolating. Whatever the cluster leaves out, such as most of a molecule's binding by dispersion, stays the hybrid's. As a test of the cut, the change from r²SCAN+rVV10 to ωB97M-V in the barrier differs by 0.00 eV between cluster and slab, or 0% of that value. The lowest product has a cluster of its own, around its reacting atoms and any other changed bonds, which is cut from the surface before the step too. No test of that cut is given.", "zero_point_terms": "They are harmonic, from the vibrations of 11 atoms at and around the reacting bonds, with all the others held.", "warnings": "The optimiser's points go through the program's interface for dynamics, which can warn of a trajectory's energy whenever the search jumps to an unrelated structure. A real change of electronic state at a given structure shows against its single point, and is then listed as a doubt."}, "known_errors": ["Where 17 saddles from the same search were set against experiments, mostly for small molecules on silicon and metals, r²SCAN+rVV10's energy from the gas was off by 0.38 eV on average (70% of their mean size), and too low in 16. Against seven measured activation energies of eliminations from silanes, halodisilanes and germanes in the gas, r²SCAN+rVV10 with zero-point terms was off by 0.18 eV on average (8%), and missed our mark on the changes between like reactions (0.28 eV off, or about 100% of their mean size). On those molecules ωB97M-V (7%) and CCSD(T) (5%) met our marks. The highest step of one atom's removal didn't predict the measured activation energies of eight whole etches of Si and SiO₂, and missed our mark. Three of those, all by halogens or their atoms, had a stage for which no path to a stable product was found, and the other five were off by 0.8 eV on average (about 80%).", "In a random 44 steps with a whole barrier, a harder search from another seed moved that by a mean 0.04 eV (3%), and lowered no highest saddle by over 0.05 eV, but in two it found only a barrier 0.3 or 0.5 eV (5 or 48%) higher. Of eight with a partial or stray path, it lowered one by 1.05 eV (75% of those barriers' mean). Of 11 with no barrier, it gave a saddle in one. ", "Energies are electronic ones, extrapolated to no smearing, with no zero-point, thermal or entropy terms and no spin–orbit coupling. They hold for this slab and coverage, and the slab's size wasn't varied for this case."], "reacting_bonds": {"mechanism_searched": "The reacting Si atom gains F, and the O atom from which it parts gains H. The proton goes by way of a neighbouring group of the surface, which takes it and gives up one of its own.", "site_and_mechanism": "by a relay", "bonds_to_form": ["Si81–F113", "O97–H114", "O105–H101"], "bonds_to_break": ["F113–H114", "O97–H101", "Si81–O105"]}, "outcome": "One saddle was found on the path.", "values": [{"quantity": "barrier", "definition": "The energy of the saddle less that of the adsorbed complex. The path itself starts 0.13 eV above the latter, and no barrier between those two was calculated.", "eV": {"r²SCAN+rVV10": 1.75, "CCSD(T) on a cluster": 1.92, "HSE06-D3(BJ)": 1.95, "rev-vdW-DF2": 1.77, "RPBE": 2.16, "ωB97M-V": 1.8}, "agreement": "The slab's 4 methods with dispersion span 0.20 eV, or 11% of r²SCAN+rVV10's value.", "zero_point_term_to_add_eV": {"r²SCAN+rVV10": 0.0}}, {"quantity": "saddle's energy from the gas", "definition": "The energy of the saddle less that of the reactants apart. It's negative where the saddle lies below the gas's level.", "eV": {"r²SCAN+rVV10": 1.03, "CCSD(T) on a cluster": 1.31, "HSE06-D3(BJ)": 1.27, "rev-vdW-DF2": 1.12, "RPBE": 1.76, "ωB97M-V": 1.17}, "agreement": "The slab's 4 methods with dispersion agree on the sign, and span 0.24 eV, or 23% of r²SCAN+rVV10's value. RPBE, without dispersion, has the same sign as r²SCAN+rVV10.", "zero_point_term_to_add_eV": {"r²SCAN+rVV10": 0.1}}, {"quantity": "reverse barrier", "definition": "The energy of the saddle less that of the path's end.", "eV": {"r²SCAN+rVV10": 1.56, "CCSD(T) on a cluster": 1.8, "HSE06-D3(BJ)": 1.75, "rev-vdW-DF2": 1.54, "RPBE": 2.12, "ωB97M-V": 1.65}, "agreement": "The slab's 4 methods with dispersion span 0.21 eV, or 13% of r²SCAN+rVV10's value.", "zero_point_term_to_add_eV": {"r²SCAN+rVV10": 0.04}}, {"quantity": "adsorption energy", "definition": "The energy of the adsorbed complex less that of the reactants apart. It's negative where the gas binds, before it reacts. Only places near the reacting sites were searched.", "eV": {"r²SCAN+rVV10": -0.72, "CCSD(T) on a cluster": -0.61, "HSE06-D3(BJ)": -0.67, "rev-vdW-DF2": -0.65, "RPBE": -0.4, "ωB97M-V": -0.63}, "agreement": "The slab's 4 methods with dispersion agree on the sign, and span 0.09 eV, or 12% of r²SCAN+rVV10's value. RPBE, without dispersion, has the same sign as r²SCAN+rVV10.", "zero_point_term_to_add_eV": {"r²SCAN+rVV10": 0.1}}, {"quantity": "reaction energy", "definition": "The energy of the products apart less that of the reactants apart. It's negative where the step releases energy. The surface after was relaxed from this path's end, and may not be in its lowest form.", "eV": {"r²SCAN+rVV10": -0.26, "CCSD(T) on a cluster": -0.24, "HSE06-D3(BJ)": -0.24, "rev-vdW-DF2": -0.21, "RPBE": -0.38, "ωB97M-V": -0.23}, "agreement": "The slab's 4 methods with dispersion agree on the sign, and span 0.05 eV, or 19% of r²SCAN+rVV10's value. RPBE, without dispersion, has the same sign as r²SCAN+rVV10.", "zero_point_term_to_add_eV": {"r²SCAN+rVV10": 0.0}}, {"quantity": "reaction energy to the lowest product found", "definition": "The same equation's energy, to the lowest product of a separate search over sites and conformers, which a learned potential proposed and DFT relaxed. No path to that product was calculated. This case's series take this value. Its route or site: by a relay. In it Si81 is bonded to F113, O85, O57 and O78; O98 is bonded to H114 and Si74; F113 is bonded to Si81; H114 is bonded to O98.", "eV": {"r²SCAN+rVV10": -0.34, "CCSD(T) on a cluster": -0.34, "HSE06-D3(BJ)": -0.32, "rev-vdW-DF2": -0.3, "RPBE": -0.43, "ωB97M-V": -0.32}, "agreement": "The slab's 4 methods with dispersion agree on the sign, and span 0.04 eV, or 12% of r²SCAN+rVV10's value. RPBE, without dispersion, has the same sign as r²SCAN+rVV10."}, {"quantity": "reaction energy before anything leaves", "definition": "The energy of the path's end less that of the reactants apart.", "eV": {"r²SCAN+rVV10": -0.53, "CCSD(T) on a cluster": -0.49, "HSE06-D3(BJ)": -0.47, "rev-vdW-DF2": -0.42, "RPBE": -0.36, "ωB97M-V": -0.48}, "agreement": "The slab's 4 methods with dispersion agree on the sign, and span 0.11 eV, or 21% of r²SCAN+rVV10's value. RPBE, without dispersion, has the same sign as r²SCAN+rVV10.", "zero_point_term_to_add_eV": {"r²SCAN+rVV10": 0.06}}, {"quantity": "desorption energy of what leaves", "definition": "The energy of the products apart less that of the path's end. It includes the surface's relaxation afterwards, and no barrier to it was searched for.", "eV": {"r²SCAN+rVV10": 0.27, "CCSD(T) on a cluster": 0.24, "HSE06-D3(BJ)": 0.23, "rev-vdW-DF2": 0.21, "RPBE": -0.02, "ωB97M-V": 0.25}, "agreement": "The slab's 4 methods with dispersion agree on the sign, and span 0.06 eV, or 22% of r²SCAN+rVV10's value.", "zero_point_term_to_add_eV": {"r²SCAN+rVV10": -0.06}}], "rate_constants": {"about": "log₁₀ of rates in s⁻¹ over one saddle at one site, by harmonic transition-state theory. Each takes its method's energies, and r²SCAN+rVV10's quantum vibrations of the atoms that the zero-point terms cover, with those under 50 cm⁻¹ raised to that. The spread is that of the methods with dispersion. It isn't the whole error, since tunnelling, other paths, anharmonic motion and the other atoms' entropy are left out. None is given where a barrier is too low for the theory, or from a molecule that the method binds by under 3kT. They haven't been checked against measurements, and aren't rates of growth or etching.", "tables": [{"of": "From the gas over the saddle. It's for a free site and an ideal gas at 1 Torr, and holds while adsorbed molecules mostly desorb again. None is given where they would mostly fill the site.", "rates": [{"celsius": 25, "log10_per_second": {"r²SCAN+rVV10": null, "CCSD(T) on a cluster": -21.5, "HSE06-D3(BJ)": null, "rev-vdW-DF2": -18.2, "RPBE": -29.1, "ωB97M-V": -19.1}}, {"celsius": 250, "log10_per_second": {"r²SCAN+rVV10": -9.0, "CCSD(T) on a cluster": -11.7, "HSE06-D3(BJ)": -11.4, "rev-vdW-DF2": -9.9, "RPBE": -16.0, "ωB97M-V": -10.3}, "spread_in_decades": 2.7}, {"celsius": 600, "log10_per_second": {"r²SCAN+rVV10": -4.9, "CCSD(T) on a cluster": -6.5, "HSE06-D3(BJ)": -6.3, "rev-vdW-DF2": -5.4, "RPBE": -9.1, "ωB97M-V": -5.7}, "spread_in_decades": 1.6}]}, {"of": "From the adsorbed complex over the saddle. The molecule can desorb instead, so this doesn't rank gases by how readily they react.", "rates": [{"celsius": 25, "log10_per_second": {"r²SCAN+rVV10": -17.7, "CCSD(T) on a cluster": -20.6, "HSE06-D3(BJ)": -21.0, "rev-vdW-DF2": -18.0, "RPBE": -24.7, "ωB97M-V": -18.5}, "spread_in_decades": 3.3}, {"celsius": 250, "log10_per_second": {"r²SCAN+rVV10": -5.1, "CCSD(T) on a cluster": -6.8, "HSE06-D3(BJ)": -7.0, "rev-vdW-DF2": -5.3, "RPBE": -9.1, "ωB97M-V": -5.6}, "spread_in_decades": 1.9}, {"celsius": 600, "log10_per_second": {"r²SCAN+rVV10": 1.6, "CCSD(T) on a cluster": 0.5, "HSE06-D3(BJ)": 0.4, "rev-vdW-DF2": 1.4, "RPBE": -0.8, "ωB97M-V": 1.3}, "spread_in_decades": 1.2}]}, {"of": "Backwards from the path's end over the saddle. The molecule can desorb instead, so this doesn't rank gases by how readily they react.", "rates": [{"celsius": 25, "log10_per_second": {"r²SCAN+rVV10": -16.4, "CCSD(T) on a cluster": -20.4, "HSE06-D3(BJ)": -19.6, "rev-vdW-DF2": -16.1, "RPBE": null, "ωB97M-V": -17.8}, "spread_in_decades": 4.3}, {"celsius": 250, "log10_per_second": {"r²SCAN+rVV10": -5.4, "CCSD(T) on a cluster": -7.7, "HSE06-D3(BJ)": -7.2, "rev-vdW-DF2": -5.2, "RPBE": null, "ωB97M-V": -6.2}, "spread_in_decades": 2.5}]}]}, "notes": ["Where two minima follow each other on the path, the saddle between them wasn't located. They can differ in conformation or in bonding.", "Si81–O105 parted between intermediate 1 and the path's end, along a rough scan that rose by 0.01 eV at most and stayed below the highest saddle."], "states": {"about": "All of these are r²SCAN+rVV10's, unless a key names another method. An atom's number is its place in the cell, and a bonded neighbour is any atom within about 1.3 times the sum of the covalent radii, which at a saddle can be a mere contact. Energies count from the surface before the step, with any arriving gas far away. An imaginary wavenumber is from DFT's curvature along a direction that the optimiser's model gave, so its size is a lower limit. Stiff vibrations are the harmonic ones above 1300 cm⁻¹, of the atoms around the reacting bonds alone. A slab's gap and edges are those of the whole thin slab at its k-points, surface states and underside included, so they aren't the material's own. Where a molecule has no bound empty level, its LUMO is a state of its box. The dipole is the whole cell's, and is positive where its positive end is on top.", "in_order": [{"state": "the surface before the step", "is": "a minimum", "lengths_Å": {"O105–H101": 3.7, "O97–H101": 0.97, "Si81–O105": 1.63}, "stiff_vibrations_per_cm": [3724, 3805], "bonded_neighbours_Å": {"Si81": "O85 1.62, O78 1.62, O57 1.62, O105 1.63", "O97": "H101 0.97, Si73 1.63", "H101": "O97 0.97", "O105": "H109 0.96, Si81 1.63"}, "bader_charges_e": {"Si81": 3.35, "O97": -1.46, "H101": 0.62, "O105": -1.45}, "gap_eV": {"r²SCAN+rVV10": 6.72, "HSE06-D3(BJ)": 7.77}, "band_edges_from_the_vacuum_eV": {"r²SCAN+rVV10": {"highest_filled": -8.31, "lowest_empty": -1.59}, "HSE06-D3(BJ)": {"highest_filled": -9.17, "lowest_empty": -1.4}}, "dipole_e_Å": -0.08}, {"state": "the arriving gas", "is": "a molecule of HF", "lengths_Å": {"F113–H114": 0.92}, "stiff_vibrations_per_cm": [4095], "bonded_neighbours_Å": {"F113": "H114 0.92", "H114": "F113 0.92"}, "bader_charges_e": {"F113": -0.72, "H114": 0.72}, "homo_lumo_gap_eV": {"r²SCAN+rVV10": 9.73, "HSE06-D3(BJ)": 10.74}}, {"state": "the adsorbed complex", "is": "a minimum off the path, the lowest that was found with the gas whole, which may lie at another site", "energy_eV": -0.72, "lengths_Å": {"F113–H114": 0.97, "H114–O97": 1.53, "F113–H109": 1.8}, "stiff_vibrations_per_cm": [3027, 3685, 3701], "bonded_neighbours_Å": {"O97": "H101 0.97, Si73 1.65", "H109": "O105 0.97", "F113": "H114 0.97", "H114": "F113 0.97"}, "bader_charges_e": {"O97": -1.44, "H109": 0.65, "F113": -0.78, "H114": 0.74, "sum over the atoms from the gas": -0.04}, "gap_eV": {"r²SCAN+rVV10": 6.6, "HSE06-D3(BJ)": 7.71}, "dipole_e_Å": -0.16}, {"state": "the path's start", "is": "a minimum", "energy_eV": -0.59, "lengths_Å": {"Si81–F113": 4.34, "O97–H114": 1.67, "O105–H101": 3.48, "F113–H114": 0.95, "O97–H101": 0.97, "Si81–O105": 1.62}}, {"state": "the saddle", "is": "a saddle", "energy_eV": 1.03, "lengths_Å": {"Si81–F113": 1.78, "O97–H114": 1.0, "O105–H101": 1.69, "F113–H114": 1.72, "O97–H101": 1.04, "Si81–O105": 1.72}, "angles_deg": {"H114–F113–Si81": 113, "O105–Si81–F113": 79, "F113–H114–O97": 138, "H101–O97–H114": 96, "O97–H101–O105": 148, "Si81–O105–H101": 106}, "imaginary_wavenumber_per_cm": 231, "stiff_vibrations_per_cm": [1583, 2558, 3152, 3828], "bonded_neighbours_Å": {"Si81": "O57 1.65, O78 1.68, O85 1.70, O105 1.72, F113 1.78", "O97": "H114 1.00, H101 1.04, Si73 1.77", "H101": "O97 1.04", "O105": "H109 0.96, Si81 1.72", "F113": "Si81 1.78", "H114": "O97 1.00"}, "bader_charges_e": {"Si81": 3.36, "O97": -1.4, "H101": 0.68, "O105": -1.38, "F113": -0.86, "H114": 0.68}, "gap_eV": {"r²SCAN+rVV10": 6.11, "HSE06-D3(BJ)": 7.2}, "dipole_e_Å": -0.03}, {"state": "intermediate 1", "is": "a minimum", "energy_eV": -0.23, "lengths_Å": {"Si81–F113": 1.63, "O97–H114": 0.96, "O105–H101": 0.97, "F113–H114": 4.2, "O97–H101": 2.64, "Si81–O105": 2.14}}, {"state": "the path's end", "is": "a minimum", "energy_eV": -0.53, "lengths_Å": {"Si81–F113": 1.58, "O97–H114": 0.96, "O105–H101": 0.96, "F113–H114": 4.13, "O97–H101": 4.43, "Si81–O105": 4.04}, "stiff_vibrations_per_cm": [1639, 3773, 3869, 3884], "bonded_neighbours_Å": {"Si81": "F113 1.58, O57 1.61, O78 1.61, O85 1.61", "O97": "H114 0.96, Si73 1.62", "H101": "O105 0.96", "O105": "H109 0.96, H101 0.96", "F113": "Si81 1.58", "H114": "O97 0.96"}, "bader_charges_e": {"Si81": 3.37, "O97": -1.44, "H101": 0.58, "O105": -1.16, "F113": -0.86, "H114": 0.61}, "gap_eV": {"r²SCAN+rVV10": 5.65, "HSE06-D3(BJ)": 6.78}, "dipole_e_Å": 0.01}, {"state": "the surface after the step", "is": "a minimum", "lengths_Å": {"Si81–F113": 1.57, "O97–H114": 0.96, "F113–H114": 4.16}, "stiff_vibrations_per_cm": [3885], "bonded_neighbours_Å": {"Si81": "F113 1.57, O85 1.61, O57 1.61, O78 1.61", "O97": "H114 0.96, Si73 1.62", "F113": "Si81 1.57", "H114": "O97 0.96"}, "bader_charges_e": {"Si81": 3.37, "O97": -1.44, "F113": -0.86, "H114": 0.61}, "gap_eV": {"r²SCAN+rVV10": 6.57, "HSE06-D3(BJ)": 7.6}, "band_edges_from_the_vacuum_eV": {"r²SCAN+rVV10": {"highest_filled": -7.99, "lowest_empty": -1.42}, "HSE06-D3(BJ)": {"highest_filled": -8.91, "lowest_empty": -1.3}}, "dipole_e_Å": 0.06}, {"state": "the leaving gas", "is": "a molecule of H₂O", "lengths_Å": {"O105–H101": 0.96}, "stiff_vibrations_per_cm": [1643, 3812, 3914], "bonded_neighbours_Å": {"H101": "O105 0.96", "O105": "H109 0.96, H101 0.96"}, "bader_charges_e": {"H101": 0.57, "O105": -1.14}, "homo_lumo_gap_eV": {"r²SCAN+rVV10": 7.22, "HSE06-D3(BJ)": 7.97}}]}, "structures": {"about": "Positions in Å of the reacting groups and the atoms that hold them, with the vacuum along +z. The minima and saddles are r²SCAN+rVV10's. The slab is periodic in its plane, so two bonded atoms may be printed a cell apart.", "the path's start": "O57 5.26 11.19 11.63; Si73 4.91 7.46 12.37; O78 3.70 13.12 12.42; Si81 5.07 12.33 12.78; O85 6.31 13.36 12.83; O97 5.01 8.09 13.89; H101 5.89 8.28 14.22; O105 4.91 11.62 14.23; H109 5.54 11.85 14.91; F113 3.03 9.28 15.12; H114 3.78 8.91 14.66", "the saddle": "O57 5.25 10.95 11.56; Si73 4.90 7.53 12.24; O78 3.86 13.03 12.45; Si81 5.01 11.89 12.90; O85 6.29 13.00 12.82; O97 4.80 8.64 13.61; H101 5.48 9.39 13.88; O105 5.77 11.03 14.18; H109 6.69 11.28 14.27; F113 3.64 10.92 13.49; H114 4.00 9.24 13.54", "the path's end": "O57 5.32 11.08 11.72; Si73 4.95 7.38 12.37; O78 3.82 13.12 12.40; Si81 5.15 12.28 12.77; O85 6.44 13.24 12.84; O97 5.10 8.06 13.84; H101 8.27 10.85 15.17; O105 8.55 11.73 14.89; H109 7.77 12.10 14.46; F113 4.97 11.70 14.23; H114 4.76 7.59 14.61"}, "run_times": ["search for the step's paths with the learned potential PET-MAD and D3(BJ) (114 atoms): 3,381 s on 16 vCPUs (AMD EPYC).", "starts for a second search with the learned potential PET-MAD and D3(BJ) (114 atoms): 517 s on 8 vCPUs (AMD EPYC).", "searches for saddles and their ends with a learned potential, and not DFT (114 atoms): 55 s on one shared H100.", "single points on a second search's paths with the learned potential PET-MAD and D3(BJ) (114 atoms): 170 s on 4 vCPUs (AMD EPYC).", "r²SCAN+rVV10 relaxation, with the learned potential PET-MAD choosing the steps, 13 runs (111 to 114 atoms): 28 to 148 s each on 16 vCPUs (AMD EPYC, Intel Xeon).", "r²SCAN+rVV10 single point, with a search for lower electronic states, 17 runs (111 to 114 atoms): 38 to 126 s each on 16 vCPUs (AMD EPYC, Intel Xeon).", "r²SCAN+rVV10 relaxation of a molecule in the DFT code, with the learned potential PET-MAD choosing the steps, 2 runs (2 to 3 atoms): 11 to 21 s each on 8 vCPUs (AMD EPYC).", "r²SCAN+rVV10 single point of a molecule in the DFT code, with a search for lower electronic states, 2 runs (2 to 3 atoms): 17 to 19 s each on 8 vCPUs (AMD EPYC).", "r²SCAN+rVV10 search for saddles and their ends in the DFT code, with the learned potential PET-MAD choosing the steps (114 atoms): 561 s on 16 vCPUs (AMD EPYC).", "search for the lowest product with the learned potential PET-MAD and D3(BJ), 2 runs (114 atoms): 250 to 264 s each on 16 vCPUs (Intel Xeon).", "first guesses at the step's saddles with the learned potential PET-MAD and D3(BJ) (114 atoms): 340 s on 16 vCPUs (Intel Xeon).", "relaxations with a learned potential, and not DFT (111 atoms): 23 s on one shared H100.", "checks of the proposed structures with the learned potential PET-MAD and D3(BJ) (114 atoms): 29 s on 8 vCPUs (AMD EPYC).", "rev-vdW-DF2 single point, with a search for lower electronic states, 2 runs (111 to 112 atoms): 27 to 30 s each on 16 vCPUs (AMD EPYC).", "RPBE single point, with a search for lower electronic states, 2 runs (111 to 112 atoms): 21 to 22 s each on 16 vCPUs (AMD EPYC).", "HSE06-D3(BJ) single point, with a search for lower electronic states (111 atoms): 15 s on one H100.", "ωB97M-V single point, with a search for lower electronic states, 2 runs (111 to 112 atoms): 27 to 32 s each on one H200.", "rev-vdW-DF2 single point of a molecule in the DFT code, with a search for lower electronic states, 2 runs (2 to 3 atoms): 9 to 14 s each on 8 vCPUs (AMD EPYC).", "RPBE single point of a molecule in the DFT code, with a search for lower electronic states, 2 runs (2 to 3 atoms): 6 to 7 s each on 8 vCPUs (AMD EPYC).", "HSE06-D3(BJ) single point of a molecule in the DFT code, with a search for lower electronic states, 2 runs (2 to 3 atoms): 12 to 13 s each on 8 vCPUs (AMD EPYC).", "ωB97M-V single point of a molecule in the DFT code, with a search for lower electronic states, 2 runs (2 to 3 atoms): 30 to 34 s each on 8 vCPUs (AMD EPYC).", "HSE06-D3(BJ) single point, with a search for lower electronic states (112 atoms): 20 s on one H200.", "rev-vdW-DF2 single points on 4 structures in the DFT code, with a search for lower electronic states (114 atoms): 137 s on 16 vCPUs (AMD EPYC).", "RPBE single points on 4 structures in the DFT code, with a search for lower electronic states (114 atoms): 76 s on 16 vCPUs (AMD EPYC).", "HSE06-D3(BJ) single points on 4 structures in the DFT code, with a search for lower electronic states (114 atoms): 74 s on one H200.", "ωB97M-V single points on 4 structures in the DFT code, with a search for lower electronic states (114 atoms): 97 s on one H200.", "r²SCAN+rVV10 force constants by finite differences in the DFT code, 5 runs (111 to 114 atoms): 316 to 445 s each on 16 vCPUs (AMD EPYC).", "r²SCAN+rVV10 force constants by finite differences in the DFT code, 2 runs (2 to 3 atoms): 25 to 37 s each on 8 vCPUs (AMD EPYC).", "single points of a molecule or a capped cluster in HSE06-D3(BJ), ωB97M-V, r²SCAN+rVV10, in a triple-zeta basis, in the DFT code, 9 runs (2 to 17 atoms): 3 to 13 s each on 8 vCPUs (AMD EPYC, AMD EPYC 9755).", "CCSD(T) of a molecule or a capped cluster in a triple-zeta basis, with MP2 in a quadruple-zeta one, in the DFT code, 7 runs (14 to 17 atoms): 23 to 76 s each on 16 vCPUs (AMD EPYC, AMD EPYC 9755).", "CCSD(T) of a molecule or a capped cluster in a triple-zeta basis, with MP2 in a quadruple-zeta one, in the DFT code, 2 runs (2 to 3 atoms): 4 s each on 8 vCPUs (AMD EPYC)."]}